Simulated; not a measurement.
{"material": "amorphous HfO₂ on monolayer MoS₂", "family": "amorphous insulators on monolayer channels", "design": {"channel": "MoS2", "host": "Hf", "guest": null, "share": 0.2, "nitrogen": 0}, "what": "one periodic stack of amorphous HfO₂ and monolayer MoS₂, with two interfaces", "formula": "Hf37Mo12H8O78S24", "method": "A stack is periodic, with one perfect trigonal prismatic sheet of 12 formula units between the two faces of a film of the insulator. The film was melted and quenched alone by the learned potential PET-MAD, with every mass set to 25 u, and four hydrogens on each face, which extra anions balance (two H₂O in an oxide). Restraints kept it within 21 Å, the anions apart, and each hydrogen on an anion near its face. That potential, with D3's dispersion, laid the sheet on the film and set the stack's height. Then r²SCAN+rVV10 relaxed its atoms for up to about eight steps at Γ, and r²SCAN at one other k-point lined up the sheet and the film's middle by the potentials at their atoms. The insulator's edges are medians over 6 cells of the glass alone, which PET-MAD quenched and r²SCAN relaxed. They are from PBE0 with 1/ε∞ of exact exchange, in one snapshot of PET-MAD's zero-point and 300 K vibrations. The sheet is cut from the 2H crystal, as r²SCAN+rVV10 relaxes that. Its edges are the free sheet's in HSE06, each moved as spin–orbit coupling moves r²SCAN's. The code is our DFT code, but for the crystal, the spin–orbit shifts and the glass's ε∞, which are VASP's.", "check_against_measurements": {"summary": "This method failed its check, against 20 barriers for holes by photoemission on MoS₂ and WS₂ of one or more layers. A change of insulator was 1.31 eV off (root mean square), where 0.5 was allowed and predicting no change gives 1.28. The values were 1.0 eV off, and the worst, one each of TiO₂ and ZnO, 2.5 eV. Three changes of channel on silica were 0.95 eV off, against 0.57. Six conduction edges by internal photoemission were from 0.4 eV too low to 1.4 eV too high. These figures are from before hydrogen was tethered to the anions in the melt. The channel's gap, which the barrier for electrons subtracts, is unchecked, as are the density, the permittivity and the bonds.", "properties": {}}, "caveats": ["The barriers rest on the dipoles of the film's faces, which the potential and the assumed amount of hydrogen set, and the standard errors leave that out. The potential feels no long-range field, and nothing keeps a film unpolarised. So a stack's barriers are for the film's middle, between faces whose own can differ by 2 eV. An insulator that is grown on a sheet may meet it quite differently, and its screening of the sheet's gap isn't included.", "A stack has a gap if r²SCAN gives it over 0.3 eV at its one k-point. The others are averaged in, and the mean is unsound if they are the majority.", "By our own rule, a cell is partly crystallised if its cations' strongest Bragg peak is over half a perfect crystal's. Glassy ones have 0.15 to 0.4 of it, and some lie between.", "The hybrid's gaps of these glasses can miss those of real films by about 2 eV either way. Silica's is 9.9 eV against a measured 8.9 (Afanas'ev and Stesmans, 2000).", "The quick quench leaves defects in some films, such as molecules of water, or silicon with under four anions."], "against_photoemission": "In this design's estimate for four sheets, against channels of more than one layer, the barrier for holes is 0.36 eV above the median of 2 series of measurements (whose values span 0.2 eV).", "this_stack": {"electron_barrier_ev": 2.485, "hole_barrier_ev": 1.66, "r2scan_gap_at_one_k_point_ev": 2.129}, "mean_of_all_stacks": {"electron_barrier_ev": 2.431, "hole_barrier_ev": 1.713, "percent_with_a_gap": 100.0}, "partly_crystallised": false, "strongest_bragg_peak_of_the_cations": 0.271, "closest_pair_across_without_hydrogen": {"atoms": "S–O", "angstrom": 3.03}, "hydrogens_on_no_anion": 0, "quench_ps": 13.8, "structure_from_learned_potential": {"lattice_angstrom": [[11.0, 0.0, 0.0], [-5.5, 9.526, 0.0], [0.0, 0.0, 25.141]], "sites_fractional": [["Mo", 0.1661, 0.6593, 0.0523], ["S", 0.8319, 0.3258, 0.9907], ["S", 0.8327, 0.3269, 0.1143], ["Mo", 0.3328, 0.9929, 0.0521], ["S", 0.9992, 0.6598, 0.9908], ["S", 0.9995, 0.6588, 0.1145], ["Mo", 0.1668, 0.1596, 0.0518], ["S", 0.831, 0.8246, 0.9935], ["S", 0.8325, 0.8255, 0.115], ["Mo", 0.333, 0.4919, 0.0519], ["S", 0.9984, 0.1589, 0.9909], ["S", 0.0016, 0.1615, 0.1144], ["Mo", 0.4992, 0.8256, 0.0531], ["S", 0.1658, 0.4925, 0.9904], ["S", 0.1665, 0.4927, 0.1139], ["Mo", 0.4994, 0.3258, 0.0514], ["S", 0.1654, 0.9916, 0.9904], ["S", 0.1677, 0.9944, 0.1141], ["Mo", 0.664, 0.6571, 0.0533], ["S", 0.3327, 0.3261, 0.9894], ["S", 0.3342, 0.3255, 0.1129], ["Mo", 0.8331, 0.9939, 0.0539], ["S", 0.5003, 0.66, 0.9908], ["S", 0.498, 0.658, 0.1146], ["Mo", 0.6653, 0.1596, 0.0529], ["S", 0.3335, 0.826, 0.9906], ["S", 0.3322, 0.8268, 0.1142], ["Mo", 0.8319, 0.4928, 0.0524], ["S", 0.4995, 0.1586, 0.9902], ["S", 0.498, 0.1599, 0.1139], ["Mo", 0.0005, 0.826, 0.0532], ["S", 0.6661, 0.4938, 0.9904], ["S", 0.6643, 0.4909, 0.1142], ["Mo", 0.9993, 0.3261, 0.0524], ["S", 0.667, 0.9931, 0.9924], ["S", 0.6654, 0.9934, 0.1153], ["O", 0.7942, 0.1395, 0.67], ["O", 0.539, 0.4285, 0.4198], ["Hf", 0.9966, 0.6234, 0.8241], ["O", 0.1531, 0.6002, 0.4077], ["O", 0.377, 0.2353, 0.4844], ["O", 0.474, 0.0069, 0.7098], ["O", 0.8391, 0.1318, 0.5488], ["O", 0.6972, 0.7908, 0.7042], ["Hf", 0.2725, 0.3445, 0.3018], ["O", 0.6446, 0.2182, 0.4977], ["O", 0.6539, 0.8586, 0.525], ["O", 0.6388, 0.9681, 0.8764], ["O", 0.209, 0.3817, 0.8457], ["O", 0.9907, 0.0367, 0.7927], ["Hf", 0.3358, 0.323, 0.816], ["O", 0.0905, 0.8029, 0.8597], ["O", 0.1777, 0.8918, 0.352], ["O", 0.8517, 0.4016, 0.7784], ["O", 0.2126, 0.0884, 0.4192], ["O", 0.2458, 0.7152, 0.5989], ["O", 0.0578, 0.4836, 0.6722], ["Hf", 0.8259, 0.7118, 0.6778], ["Hf", 0.0784, 0.9874, 0.6105], ["O", 0.3803, 0.9687, 0.4628], ["Hf", 0.7367, 0.4152, 0.524], ["O", 0.5149, 0.1377, 0.6119], ["Hf", 0.9501, 0.0856, 0.7203], ["O", 0.7688, 0.3291, 0.5959], ["Hf", 0.7399, 0.2163, 0.4232], ["O", 0.93, 0.5848, 0.5416], ["O", 0.4863, 0.6381, 0.4506], ["Hf", 0.331, 0.582, 0.3961], ["Hf", 0.8447, 0.0106, 0.4944], ["O", 0.7874, 0.5522, 0.843], ["Hf", 0.2403, 0.8233, 0.4113], ["O", 0.2529, 0.9891, 0.57], ["Hf", 0.7072, 0.7245, 0.5584], ["Hf", 0.8672, 0.3454, 0.7028], ["O", 0.6925, 0.0204, 0.447], ["Hf", 0.4097, 0.1434, 0.7249], ["Hf", 0.4712, 0.4686, 0.4903], ["Hf", 0.6029, 0.9276, 0.7103], ["O", 0.0685, 0.7427, 0.46], ["Hf", 0.2493, 0.598, 0.7164], ["O", 0.2993, 0.5103, 0.6469], ["O", 0.2915, 0.6705, 0.4975], ["O", 0.4939, 0.6032, 0.5561], ["O", 0.2646, 0.1611, 0.866], ["Hf", 0.8704, 0.6925, 0.4502], ["O", 0.6919, 0.5753, 0.503], ["O", 0.5468, 0.3515, 0.5584], ["Hf", 0.4289, 0.2323, 0.3981], ["O", 0.7643, 0.0283, 0.762], ["O", 0.254, 0.2138, 0.7476], ["O", 0.9923, 0.1067, 0.433], ["Hf", 0.6684, 0.4176, 0.7804], ["O", 0.0267, 0.924, 0.2777], ["O", 0.0311, 0.7715, 0.6367], ["O", 0.4915, 0.9615, 0.5478], ["O", 0.3756, 0.2536, 0.3261], ["O", 0.4378, 0.5392, 0.3355], ["O", 0.8951, 0.8119, 0.3893], ["O", 0.2404, 0.98, 0.7747], ["O", 0.2557, 0.0154, 0.667], ["Hf", 0.1274, 0.8498, 0.7175], ["O", 0.86, 0.8578, 0.609], ["O", 0.0049, 0.4883, 0.8726], ["O", 0.6611, 0.5458, 0.7248], ["O", 0.8487, 0.2279, 0.3591], ["O", 0.6916, 0.5862, 0.6184], ["O", 0.2483, 0.7726, 0.6939], ["O", 0.4325, 0.3047, 0.6687], ["O", 0.0893, 0.1703, 0.3312], ["Hf", 0.4352, 0.1132, 0.53], ["O", 0.8632, 0.831, 0.4996], ["Hf", 0.1769, 0.2024, 0.4811], ["O", 0.2441, 0.3737, 0.4276], ["O", 0.0797, 0.4742, 0.555], ["O", 0.1779, 0.4427, 0.3362], ["Hf", 0.0515, 0.5388, 0.4804], ["O", 0.4894, 0.2432, 0.7944], ["Hf", 0.7932, 0.9671, 0.837], ["O", 0.265, 0.3504, 0.2253], ["Hf", 0.6304, 0.3806, 0.6372], ["O", 0.9511, 0.702, 0.751], ["O", 0.8461, 0.5127, 0.6662], ["O", 0.5579, 0.9094, 0.6335], ["Hf", 0.0649, 0.9869, 0.3649], ["O", 0.6444, 0.2889, 0.7094], ["O", 0.0142, 0.2883, 0.7418], ["Hf", 0.2905, 0.5597, 0.5667], ["O", 0.2721, 0.3808, 0.5294], ["O", 0.8366, 0.4781, 0.4497], ["Hf", 0.029, 0.5906, 0.6106], ["O", 0.8877, 0.1896, 0.8578], ["Hf", 0.2734, 0.3324, 0.682], ["O", 0.9906, 0.9276, 0.6961], ["O", 0.9646, 0.3365, 0.4535], ["O", 0.6811, 0.7676, 0.8181], ["O", 0.5325, 0.4863, 0.8158], ["O", 0.4109, 0.7965, 0.3991], ["Hf", 0.4913, 0.8478, 0.4788], ["O", 0.9376, 0.9433, 0.8843], ["Hf", 0.6887, 0.1055, 0.5954], ["O", 0.4536, 0.7469, 0.7427], ["Hf", 0.1184, 0.9881, 0.8376], ["O", 0.0974, 0.167, 0.6522], ["Hf", 0.035, 0.2865, 0.3836], ["O", 0.3435, 0.4792, 0.7455], ["Hf", 0.5626, 0.6429, 0.7618], ["Hf", 0.039, 0.3729, 0.8226], ["O", 0.1351, 0.5753, 0.7809], ["O", 0.058, 0.0747, 0.5394], ["Hf", 0.3639, 0.9184, 0.6268], ["O", 0.5726, 0.1845, 0.3862], ["H", 0.5161, 0.5338, 0.3507], ["H", 0.9765, 0.9378, 0.2492], ["H", 0.2334, 0.393, 0.1997], ["H", 0.0523, 0.8552, 0.2677], ["H", 0.8232, 0.1996, 0.881], ["H", 0.9123, 0.8907, 0.9173], ["H", 0.7508, 0.613, 0.8529], ["H", 0.5493, 0.8905, 0.8861]]}, "structure_after_r2scan": {"lattice_angstrom": [[11.0, 0.0, 0.0], [-5.5, 9.526, 0.0], [0.0, 0.0, 25.141]], "sites_fractional": [["Mo", 0.2118, 0.6263, 0.0516], ["S", 0.8785, 0.2929, 0.9895], ["S", 0.8781, 0.2926, 0.1138], ["Mo", 0.3787, 0.9596, 0.0513], ["S", 0.0456, 0.6269, 0.9897], ["S", 0.0455, 0.6256, 0.1142], ["Mo", 0.2123, 0.1267, 0.0518], ["S", 0.8773, 0.7901, 0.9917], ["S", 0.8784, 0.7917, 0.1145], ["Mo", 0.3784, 0.4589, 0.0517], ["S", 0.0452, 0.1264, 0.99], ["S", 0.0461, 0.127, 0.1144], ["Mo", 0.5455, 0.7925, 0.0519], ["S", 0.2114, 0.4591, 0.9895], ["S", 0.2117, 0.4597, 0.1136], ["Mo", 0.5452, 0.2922, 0.0514], ["S", 0.211, 0.9596, 0.9895], ["S", 0.2128, 0.9601, 0.1139], ["Mo", 0.7103, 0.6241, 0.0525], ["S", 0.3786, 0.2928, 0.9893], ["S", 0.3794, 0.2926, 0.1137], ["Mo", 0.879, 0.9597, 0.0526], ["S", 0.5453, 0.6255, 0.9897], ["S", 0.5439, 0.6252, 0.1142], ["Mo", 0.7119, 0.1256, 0.0517], ["S", 0.379, 0.7926, 0.9894], ["S", 0.3786, 0.7933, 0.1136], ["Mo", 0.8788, 0.4597, 0.0517], ["S", 0.5456, 0.1258, 0.9892], ["S", 0.5449, 0.1256, 0.1135], ["Mo", 0.046, 0.7923, 0.0523], ["S", 0.712, 0.4594, 0.9895], ["S", 0.7113, 0.4577, 0.1141], ["Mo", 0.045, 0.2927, 0.0519], ["S", 0.7135, 0.9589, 0.9901], ["S", 0.7116, 0.9594, 0.1143], ["O", 0.7607, 0.1548, 0.6692], ["O", 0.505, 0.4124, 0.4221], ["Hf", 0.9777, 0.6291, 0.825], ["O", 0.1439, 0.6119, 0.4086], ["O", 0.3482, 0.2399, 0.4883], ["O", 0.4704, 0.0184, 0.715], ["O", 0.8291, 0.1551, 0.5504], ["O", 0.6722, 0.7879, 0.701], ["Hf", 0.258, 0.3436, 0.3074], ["O", 0.622, 0.2323, 0.4906], ["O", 0.6464, 0.877, 0.5343], ["O", 0.6256, 0.9876, 0.866], ["O", 0.1918, 0.3915, 0.8448], ["O", 0.9923, 0.048, 0.8002], ["Hf", 0.3133, 0.3288, 0.8137], ["O", 0.0821, 0.8049, 0.8623], ["O", 0.198, 0.9164, 0.3524], ["O", 0.8307, 0.4097, 0.7801], ["O", 0.1729, 0.0945, 0.4243], ["O", 0.2247, 0.7234, 0.5988], ["O", 0.0426, 0.4947, 0.6737], ["Hf", 0.8098, 0.7181, 0.6786], ["Hf", 0.0633, 0.9944, 0.611], ["O", 0.3623, 0.0137, 0.4569], ["Hf", 0.7227, 0.4294, 0.5174], ["O", 0.4986, 0.1484, 0.6124], ["Hf", 0.9811, 0.1107, 0.7276], ["O", 0.7493, 0.341, 0.5896], ["Hf", 0.7126, 0.2016, 0.4197], ["O", 0.912, 0.5977, 0.5418], ["O", 0.4774, 0.647, 0.4525], ["Hf", 0.3209, 0.5908, 0.3969], ["Hf", 0.8343, 0.0258, 0.4999], ["O", 0.7686, 0.5638, 0.8434], ["Hf", 0.2378, 0.839, 0.4143], ["O", 0.236, 0.9966, 0.5706], ["Hf", 0.6927, 0.7296, 0.5588], ["Hf", 0.851, 0.3537, 0.7048], ["O", 0.6719, 0.0145, 0.4492], ["Hf", 0.4018, 0.1482, 0.7219], ["Hf", 0.454, 0.47, 0.4929], ["Hf", 0.6019, 0.9404, 0.7082], ["O", 0.0655, 0.7637, 0.462], ["Hf", 0.2367, 0.6108, 0.7177], ["O", 0.2853, 0.5279, 0.6466], ["O", 0.2816, 0.6888, 0.4991], ["O", 0.4786, 0.619, 0.556], ["O", 0.2542, 0.1744, 0.8669], ["Hf", 0.8708, 0.7219, 0.4487], ["O", 0.6753, 0.5886, 0.5006], ["O", 0.5323, 0.3653, 0.5554], ["Hf", 0.4012, 0.2074, 0.4059], ["O", 0.7756, 0.0293, 0.7572], ["O", 0.2079, 0.2234, 0.7442], ["O", 0.9689, 0.1447, 0.442], ["Hf", 0.6469, 0.4242, 0.7815], ["O", 0.0501, 0.9592, 0.2678], ["O", 0.0169, 0.777, 0.6392], ["O", 0.4719, 0.9717, 0.5443], ["O", 0.3181, 0.2148, 0.3361], ["O", 0.4275, 0.5231, 0.3437], ["O", 0.9094, 0.8392, 0.3853], ["O", 0.2227, 0.9939, 0.7753], ["O", 0.2428, 0.022, 0.6678], ["Hf", 0.1135, 0.8566, 0.7187], ["O", 0.8485, 0.8617, 0.6093], ["O", 0.9808, 0.4919, 0.8735], ["O", 0.6509, 0.5574, 0.7277], ["O", 0.8308, 0.2285, 0.3572], ["O", 0.6731, 0.5924, 0.6192], ["O", 0.2401, 0.7862, 0.6948], ["O", 0.4193, 0.3148, 0.668], ["O", 0.0671, 0.1835, 0.3353], ["Hf", 0.4173, 0.1257, 0.5302], ["O", 0.8477, 0.845, 0.5002], ["Hf", 0.1534, 0.2171, 0.484], ["O", 0.2211, 0.3961, 0.4344], ["O", 0.0636, 0.4858, 0.5527], ["O", 0.1725, 0.456, 0.3369], ["Hf", 0.0349, 0.5551, 0.4789], ["O", 0.46, 0.2519, 0.7906], ["Hf", 0.7853, 0.9727, 0.835], ["O", 0.2534, 0.331, 0.2302], ["Hf", 0.6172, 0.3881, 0.6344], ["O", 0.9379, 0.7087, 0.7518], ["O", 0.8277, 0.5162, 0.6651], ["O", 0.5368, 0.9184, 0.6332], ["Hf", 0.0794, 0.0074, 0.3575], ["O", 0.6274, 0.3017, 0.7097], ["O", 0.9924, 0.3008, 0.7441], ["Hf", 0.2739, 0.5707, 0.5665], ["O", 0.2583, 0.3898, 0.5355], ["O", 0.8313, 0.519, 0.447], ["Hf", 0.0076, 0.5948, 0.61], ["O", 0.876, 0.1929, 0.8588], ["Hf", 0.265, 0.3491, 0.677], ["O", 0.9755, 0.9339, 0.6977], ["O", 0.9258, 0.3561, 0.4503], ["O", 0.667, 0.7738, 0.8182], ["O", 0.5095, 0.4917, 0.8162], ["O", 0.4052, 0.8083, 0.404], ["Hf", 0.4879, 0.8425, 0.4824], ["O", 0.9173, 0.9346, 0.8854], ["Hf", 0.6704, 0.1166, 0.5945], ["O", 0.4432, 0.7604, 0.7429], ["Hf", 0.1125, 0.9929, 0.8431], ["O", 0.0896, 0.1775, 0.6506], ["Hf", 0.0167, 0.3062, 0.3849], ["O", 0.331, 0.4884, 0.7431], ["Hf", 0.5455, 0.6511, 0.7617], ["Hf", 0.0195, 0.3804, 0.8238], ["O", 0.1187, 0.5842, 0.782], ["O", 0.0383, 0.0838, 0.542], ["Hf", 0.3458, 0.9224, 0.6255], ["O", 0.557, 0.1875, 0.3802], ["H", 0.4889, 0.5018, 0.3661], ["H", 0.0585, 0.0251, 0.2408], ["H", 0.2484, 0.3881, 0.2022], ["H", 0.09, 0.9053, 0.2536], ["H", 0.8012, 0.1947, 0.8784], ["H", 0.884, 0.8643, 0.9132], ["H", 0.7319, 0.6243, 0.8535], ["H", 0.532, 0.9105, 0.8707]]}, "definitions": "The barrier for holes is the channel's valence edge less the insulator's, and that for electrons is the insulator's conduction edge less the channel's. By our own rule, the glass's valence edge passes over one filled level for every 20 anions, which in oxides usually puts it 0.2 to 0.7 eV under the highest, and with nitrogen can put it further. Its conduction edge passes over up to as many empty levels that are spread over fewer than ten atoms.", "run_times": ["r²SCAN and HSE06 on the channel in our DFT code, 2 runs (3 to 12 atoms): 8 to 30 s each on 16 vCPUs (AMD EPYC, Intel Xeon).", "melt, quench and vibrations of the glass with PET-MAD, 6 runs (99 atoms): 858 to 1,550 s each on 4 vCPUs (AMD EPYC, Intel Xeon).", "r²SCAN relaxation of the glass in our DFT code, 6 runs (99 atoms): 121 to 575 s each on 16 vCPUs (AMD EPYC, Intel Xeon).", "levels of the glass in our DFT code, once with HSE06 and twice with dielectric-dependent PBE0, 6 runs (99 atoms): 457 to 883 s each on 16 vCPUs (AMD EPYC, Intel Xeon).", "melt and quench of the film with PET-MAD, 16 runs (123 atoms): 1,897 to 2,821 s each on 4 vCPUs (AMD EPYC).", "relaxation of the sheet on the film with PET-MAD and D3, 16 runs (159 atoms): 453 to 829 s each on 4 vCPUs (AMD EPYC).", "r²SCAN+rVV10 relaxation of the stack in our DFT code, 16 runs (159 atoms): 71 to 207 s each on 16 vCPUs (AMD EPYC, Intel Xeon)."]}